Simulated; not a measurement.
{"formula": "SrSn", "space_group": "Pnma", "property": "optical response and colour of a metal", "method": {"name": "r²SCAN", "program": "dft", "known_error": "In our tests on 21 metals, its reflectance near 633 nm missed the measured one by 4 percentage points in the median, but by 19 to 28 in copper, TiN and AuAl₂, and in an earlier test by 38 in VN."}, "notes": ["The spectrum is that of independent particles, without local fields or spin–orbit coupling. The free electrons' damping isn't calculated, but taken as 0.1 eV. The transitions between bands are smeared by 0.1 eV, and their lifetimes, which would smooth peaks and dips, are left out.", "A reflectance is a flat surface's at normal incidence, and the colour is that of its mirror reflection in daylight. They and ε are means over polarisations. The film is free-standing and has that mean ε, and the sunlight is AM1.5G. The sphere is far smaller than the wavelength, and a value for a range is a mean over photon energy. The dip is the lowest clear local minimum from 390 to 750 nm, and its place is only rough.", "The lowest plasmon is taken as the first energy at which ε₁ rises through zero with an ε₂ under 2, or under 5 if that zero is sharp. The strongest peak of energy loss can lie far higher. Over 8 eV ε₁ often grazes zero, so the plasmon can be many eV wide, and another zero could have counted. Its energy hasn't been tested against measurement."], "values": {"unscreened_plasma_energy_of_free_electrons_eV": 2.06, "least_unscreened_plasma_energy_over_polarisations_eV": 1.61, "polarisation_of_plasmon_and_onset": "along a", "lowest_plasmon_eV": 11.25, "interband_onset_eV": null, "reflectance_percent": {"450 nm": 43, "550 nm": 46, "633 nm": 48, "650 nm": 47}, "permittivity_at_633_nm": {"ε1": 17, "ε2": 20}, "dip_in_reflectance": {"wavelength_nm": 470, "reflectance_percent": 42}, "interband_ε2": {"0.5 eV": 5.2, "0.75 eV": 7.0, "1 eV": 8.5, "1.25 eV": 6.9, "1.5 eV": 6.2, "2 eV": 22, "3 eV": 15, "5 eV": 5.2}, "colour_CIELAB": {"L*": 74, "a*": 2, "b*": 4, "C*": 4}, "sunlight_absorbed_by_an_opaque_piece_percent": 59, "daylight_through_a_10_nm_film_percent": 24, "width_of_hyperbolic_range_eV": 0.0, "absorption_of_a_small_sphere_in_water_um2_per_um3": {"400 to 700 nm": 12, "700 to 1350 nm": 3.7}, "mean_interband_ε2_from_800_to_2500_nm": 7.1}, "structure": {"cell": {"a": 9.468, "b": 4.522, "c": 6.506}, "sites": [["Sr", "4c", 0.1813, 0.25, 0.1185], ["Sn", "4c", 0.0427, 0.25, 0.6297]], "relaxed_in": "r²SCAN", "starting_structure": "a guess, made by putting other elements into another crystal's structure, and relaxing or resizing it with learned potentials"}, "ground_state": {"method": "r²SCAN", "program": "dft", "energy_above_hull_meV_per_atom": 16, "magnetic_order": "none"}, "notes_on_the_results": {"notes": ["The free electrons' plasma energy is 2.06 eV (2.3 along a, 2.2 along b and 1.6 along c). The plasmon is given for light polarised along a, where the crystal conducts best. That polarisation's ε₁ first rises through zero at 0.55 eV, but with an ε₂ of 12 that is too damped to count as a plasmon. The lowest zero that is sharp, or has little loss, is the plasmon at 11.25 eV.", "Up to 8 eV, the mean ε₂ of the transitions between bands has local peaks of 8.8 at 1.0 eV, 23 at 2.1 eV and 15 at 3.1 eV. For light polarised along a, the ε₂ of the transitions between bands is already over 1 at 0.3 eV, the lowest energy that is looked at, so no onset is given. A clear window, in which it stays under 1 just above the plasmon, is looked for only where the plasmon lies under 5 eV.", "At 633 nm, by axis, ε is 9.4 + 14i along a, 30 + 30i along b and 11 + 16i along c. Depending on the polarisation, it reflects 42% along a, 57% along b and 45% along c, a contrast of 14 points by the unrounded values.", "The absorption of a small sphere of it in water has no strong, clear peak between 0.5 and 5 eV, but rises to 99 μm² per μm³ by 5 eV. The sphere's plasmon needs ε₁ near −3.5 and a small ε₂.", "From 2.23 eV to 3.86 eV, ε₁ is negative for one polarisation and positive for another, and that is the widest of several such stretches. But to count as hyperbolic it has to be larger in size than ε₂ in both, and no such range is 0.05 eV wide. Within that stretch it comes nearest at 3.13 eV, where ε is 5.8 + 13i along a, −5.6 + 13i along b and 1.3 + 19i along c.", "The remaining notes are on the crystal's structure and ground state.", "The crystal lies 16 meV per atom above another structure of this formula, a measured one (COD 1541229) in space group Cmcm."]}, "run_times": {"this_property": ["r²SCAN single point with independent-particle optics (8 atoms, 210 k-points, 105-point k-mesh for the optics, 143 bands, k·p interpolation between the k-points): 84 s on 4 vCPUs (AMD EPYC)."]}}